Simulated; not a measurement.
{"formula": "KF·2H2O", "space_group": "Pmc2_1", "property": "point defect", "of": {"defect": "H vacancy", "site": ["H", "2b", 0.5, 0.2739, 0.7106]}, "method": {"name": "HSE06 supercell at one k-point, with the atoms held where r²SCAN+rVV10 left them after a search in PBEsol, and corrected for its size", "program": "VASP 6.6.1, with our DFT code for the band gap and the permittivities, and pydefect 0.10.1 for the correction"}, "notes": ["Charges from +1 to −1 were calculated, in a supercell of 64 atoms whose images lie 9.6 Å apart. There, at one mean-value k-point, away from Γ, VASP relaxed nine defect structures with PBEsol, and then, with r²SCAN+rVV10, the best at each charge that the defect held. A relaxation stops, often at its first step in the second functional, once it is predicted to gain under 4 meV more in the first or 8 meV in the second, and that gain is counted. One that runs out of steps may have up to 50 meV left. The size correction (after Kumagai and Oba) uses a static permittivity of 3.7 to 4.6 by axis. Of three sites it is on the one that is lowest at a charge of −1, by 0.02 and 0.29 eV in PBEsol. Its other charges were started only there, and on another site its levels may differ.", "The remaining notes are on the crystal's structure and ground state.", "The gap in r²SCAN+rVV10 is typically 20 to 30% too narrow, by our tests."], "caution": "Some of these results are doubtful; see the notes after them.", "structure": {"cell": {"a": 4.054, "b": 5.099, "c": 8.654}, "sites": [["K", "2a", 0, 0.1093, 0], ["O", "2a", 0, 0.3009, 0.2903], ["O", "2b", 0.5, 0.2068, 0.6048], ["H", "2b", 0.5, 0.2739, 0.7106], ["H", "2b", 0.5, 0.3621, 0.5386], ["H", "4c", 0.1906, 0.4054, 0.3228], ["F", "2b", 0.5, 0.4028, 0.893]], "relaxed_in": "r²SCAN+rVV10", "starting_structure": "a calculated one from the Materials Project"}, "values": {"host_band_gap_eV": 7.27, "stable_charges": [0, -1], "transition_levels": [{"charges": "0/-1", "above_valence_band_eV": 3.56, "below_conduction_band_eV": 3.72}]}, "ground_state": {"method": "r²SCAN+rVV10", "program": "our DFT code", "energy_above_hull_meV_per_atom": 0, "magnetic_order": "none"}, "notes_on_the_results": {"notes": ["VASP then ran HSE06 on two of the defect's structures and on the perfect cell, with the atoms held. Those are the states that were stable in r²SCAN or might become so, and the hybrid hasn't tested any other charge. The valence-band top is the perfect cell's highest level, moved by r²SCAN's step from its k-point to the true top, and the gap of 7.3 eV is HSE06's by our DFT code.", "As the Fermi level rises through the gap, the defect's charge goes from 0 to −1. (0/−1) lies 3.56 eV above the valence-band top and 3.72 eV below the conduction-band bottom. No positive state was found to be stable in the gap.", "Counting from the valence-band top, the study from r²SCAN+rVV10's energies, in the same gap, has (0/−1) at 3.38 eV.", "At a charge of −1, one H atom nearby moves 1.4 Å, into the empty site (so that the vacancy is then on that atom's site), and then has 1 O at 0.97 Å. At a charge of 0, with one unpaired electron and 97% of the atoms' spin on one O, one H atom nearby moves 1.6 Å, into the empty site (so that the vacancy is then on that atom's site), and then has 1 O at 1.00 Å.", "At a charge of −1 and 0 the vacancy has moved from the site that is named to a neighbouring one, which may be of another kind. Only the nearest neighbours are listed, so longer bonds may be left out.", "HSE06 often makes so wide a gap too narrow, by a few tenths of an eV or, in the widest, by over 2 eV, so levels may lie further from one edge or both than is given, and one just inside the true gap may be missed."], "on_the_method": {"known_error": "This sort of defect wasn't checked systematically, but donors' levels deeper than 0.1 eV were 0.3 eV from measured ones on average, and anion vacancies' 0.5 eV."}}, "run_times": {"this_property": ["Our DFT code, r²SCAN single point, 2 runs (16 atoms): 8 s (48 k-points) and 15 s (210 k-points) on 4 vCPUs (AMD EPYC).", "Our DFT code, r²SCAN single point with band energies (16 atoms, 48 k-points, bands at 85 k-points): 7 s on 16 vCPUs (AMD EPYC).", "Our DFT code, r²SCAN single point with band energies, 2 runs (16 atoms, 48 k-points): 8 s (bands at 8 k-points) and 10 s (bands at 16 k-points) on 4 vCPUs (AMD EPYC).", "Our DFT code, HSE06 single point (16 atoms, 32 k-points): 20 s on 16 vCPUs (Intel Xeon).", "Our DFT code, r²SCAN single point with band energies (16 atoms, 108 k-points, bands at 4 k-points): 14 s on 4 vCPUs (Intel Xeon).", "Our DFT code, r²SCAN DFPT Γ-point phonons, permittivity and Born charges with their ground state (16 atoms, 48 k-points, further k-points of its own for the field's response): 39 s on 4 vCPUs (AMD EPYC 9R45).", "pydefect, finite-size charge corrections, 9 runs: 2 to 4 s each on 4 vCPUs, summing to 22 s.", "Its runs, timed or not, include those on the perfect crystal, and the semilocal search for the defect's structures."]}}